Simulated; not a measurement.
{"formula": "AgMn4O8", "space_group": "I4/m", "property": "surface energy and work function", "of": {"face": "(1 0 0)", "termination": "half a plane of Ag, with O at 0.42 Å beneath it as cut"}, "method": {"name": "r²SCAN on a slab", "program": "dft", "known_error": "In our r²SCAN tests on four faces of Fe and Ni, work functions were 0.25 to 1.0 eV too low, and Fe's mean surface energy matched measurement; other magnets' are untested."}, "notes": ["The slab was started in the crystal's magnetic order, and no other was tried at the face.", "The surface stress is rough: in our test on one face of a metal, it went from 0.8 to 1.9 N/m with the mesh and the thickness.", "The moments are sizes, for each element's outermost atoms, however deep those lie. Each is within a sphere whose radius is about 0.4 of its atom's shortest bond, so a change in that bond at the face changes the value by that alone.", "The cut leaves half of one plane on each side, and a face that ends in a whole plane can have very different values.", "The cut breaks 7.3 Ag–O (2.42 Å) and 7.3 Mn–O (1.86 Å) bonds per nm², for the two new faces together.", "The slab's atoms weren't shaken in DFT, so any distortion that orders the orbitals at the face may have been missed. In our tests with a U on six faces whose ions have a choice of orbitals, shaking lowered two surface energies, by 12 and 23%.", "The slab is bare and stoichiometric. A learned potential (PET-OMat) chose its cut and starting positions, from which r²SCAN relaxed it. A reconstruction may have been missed, and no other thickness was tried.", "The remaining notes are on the crystal's structure and ground state.", "Without a U, r²SCAN can turn an insulating oxide or halide with moments into a metal.", "r²SCAN can give a metal moments that are too large, or that the real one lacks, and can choose the wrong order."], "caution": "Some of these results are doubtful; see the notes after them.", "values": {"surface_energy_J_per_m2": 0.63, "work_function_eV": 5.11, "tensile_surface_stress_averaged_over_directions_N_per_m": 1.0, "outer_atoms_move_out_from_slab_middle_A": {"Ag": -0.67}, "moment_within_spheres_of_topmost_atoms_μB": {"Mn": 3.15}, "their_moment_within_spheres_in_the_crystal_μB": {"Mn": 2.4}}, "structure": {"cell": {"a": 9.685, "c": 2.843}, "sites": [["Ag", "2a", 0, 0, 0], ["Mn", "8h", 0.1674, 0.3511, 0], ["O", "8h", 0.1524, 0.8022, 0], ["O", "8h", 0.1625, 0.543, 0]], "relaxed_in": "r²SCAN", "starting_structure": "a calculated one from the Open Quantum Materials Database", "slab": {"atoms": 78, "thickness_A": 14.5, "surface_cell": {"a": 5.69, "b": 9.68, "gamma": 90.0}}}, "ground_state": {"method": "r²SCAN", "program": "dft", "energy_above_hull_meV_per_atom": 15, "magnetic_order": "antiferromagnetic"}, "notes_on_the_results": {"notes": ["Relaxing moves Ag atoms by up to 1.6 Å, so the values are of a face that has rearranged, and may no longer end as it was cut.", "In r²SCAN+U (U = 1.7 eV on Mn) the crystal is a metal. Here it's relaxed and cut without the U, which our slabs keep only for closed shells, or for magnets with a clear gap. The slab's d or f electrons may still have settled in other orbitals than the crystal's, which isn't checked directly.", "Another cut of this face gives 0.79 J/m², as the mean of its two sides.", "The remaining notes are on the crystal's structure and ground state.", "Against the structure on which the magnetic orders were first compared, the lowest one's relaxation strains the crystal by up to 2.1%.", "The ground state's Fermi level lies about 0.5 eV above a gap of about 1.0 eV, with 1 electron between them for every 13 atoms."]}, "run_times": {"this_property": ["The learned potential PET-OMat, first guess at the structure, which DFT may not use (13 atoms): 12 s on 4 vCPUs (AMD EPYC).", "The learned potential PET-OMat, screening and relaxations of candidate slabs, 4 runs: from 82 s (at most 96 atoms, 1 face) to 5.2 min (at most 96 atoms, 13 faces) on 16 vCPUs (AMD EPYC), summing to 10 min.", "r²SCAN relaxation in a fixed cell, 5 runs (spin-polarised, cell with vacuum): from 3.2 min (52 atoms, 42 k-points, 6 steps) to 15 min (78 atoms, 28 k-points, 9 steps) on 16 vCPUs (Intel Xeon), summing to 31 min.", "r²SCAN single point, 10 runs (spin-polarised): from 90 s (13 atoms, 1,596 k-points) to 8.0 min (78 atoms, 60 k-points, cell with vacuum) on 16 vCPUs (Intel Xeon), summing to 37 min.", "Together these used 21 vCPU-hours.", "These runs were for 5 cuts of its faces together."]}}